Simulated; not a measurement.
{"formula": "CrTa2F12", "space_group": "P-1", "property": "orbital make-up of the electronic states", "method": {"name": "r²SCAN+U+rVV10 (U = 1 eV on Cr), with Löwdin's projections of the states", "program": "our DFT code", "known_error": "In our tests on eleven compounds of Cr to Ni, VASP's U, which acts on other orbitals than our DFT code's, gave the d states 1 to 9 points more of the valence edge, in one made the lowest empty state another band's, and moved the d states' centre up by up to 0.4 eV and the anion's p down by up to 0.6 in the five where those were compared, while another choice of orbitals often changes a share by 10 to 60% of itself."}, "notes": ["Our DFT code projects the states on free atoms' orbitals, made orthogonal by Löwdin's method, and our own script averages over energy, so counts and shares are approximate.", "A shell's centre is the mean energy of the middle 80% of its filled states, over all its element's atoms, and its marks are the means around their 10% and 90% points. Its count includes its share of the bonds, so a formally empty shell has one too.", "What a shell has below the lowest energy that is counted, as in the 2s bands of N, O and F, is left out, so its count can be short.", "Energies are from the valence-band top, and states are counted down to −12 eV. A shell may have gaps between its marks, so its centre is a mean and needn't be a level. Weight in a distant band can pull a mark far out, and the centre too.", "The U lowers the filled states of the shell that it acts on and raises the empty ones, so these figures depend on its size.", "The shares of the highest filled and the lowest empty state are means over any states that are degenerate with them. Those within 0.3 eV can differ, since a flatter band nearby can outweigh that state.", "The rest of the states lies in shells that aren't named, such as most elements' outer s, or in no orbital, as between the atoms. Most metals' empty p shells aren't projected on, so their neighbours' counts and shares take in part of that weight.", "These states are calculated without spin–orbit coupling, which would split Ta 5d.", "The remaining notes are on the crystal's structure and ground state.", "In our tests on five chlorides and bromides, the gap in r²SCAN with a U was up to 1.5 eV too narrow. We have tested no fluoride, whose gap may be several eV too narrow.", "r²SCAN+U+rVV10 can choose the wrong magnetic order, or give one to a crystal that really has none."], "caution": "The crystal's structure or ground state is in some doubt; see the notes after the results.", "structure": {"cell": {"a": 4.976, "b": 5.408, "c": 8.774, "alpha": 75.84, "beta": 87.84, "gamma": 63.07}, "sites": [["Cr", "1a", 0, 0, 0], ["Ta", "2i", 0.2239, 0.5175, 0.7232], ["F", "2i", 0.1891, 0.2595, 0.9237], ["F", "2i", 0.191, 0.2542, 0.2793], ["F", "2i", 0.1922, 0.2688, 0.6215], ["F", "2i", 0.2532, 0.7405, 0.8675], ["F", "2i", 0.2884, 0.746, 0.5475], ["F", "2i", 0.3514, 0.7116, 0.2144]], "relaxed_in": "r²SCAN+U+rVV10 (U = 1 eV on Cr)", "starting_structure": "a guess, made by putting other elements into another crystal's structure, and relaxing or resizing it with learned potentials"}, "values": {"filled_shells": {"Cr 3d": {"electrons_per_atom": 4.2, "centre_eV": -1.63, "lower_mark_eV": -6.7, "upper_mark_eV": 0.0}, "Ta 5d": {"electrons_per_atom": 2.0, "centre_eV": -7.68, "lower_mark_eV": -8.5, "upper_mark_eV": -6.4}, "F 2p": {"electrons_per_atom": 5.5, "centre_eV": -6.27, "lower_mark_eV": -8.2, "upper_mark_eV": -5.1}}, "shares_within_0.3_eV_of_the_valence_band_top_percent": {"Cr 3d": 83, "F 2p": 9, "Ta 5d": 1, "the rest": 6}, "shares_within_0.3_eV_of_the_conduction_band_bottom_percent": {"Ta 5d": 55, "Cr 3d": 22, "F 2p": 17, "the rest": 5}, "shares_of_the_highest_filled_state_percent": {"Cr 3d": 83, "F 2p": 10, "Ta 5d": 1, "the rest": 7}, "shares_of_the_lowest_empty_state_percent": {"Ta 5d": 40, "Cr 3d": 39, "F 2p": 14, "the rest": 7}, "other_spins_edge_below_the_valence_band_top_eV": 4.9, "other_spins_edge_above_the_conduction_band_bottom_eV": 0.2, "top_and_bottom_have_opposite_spins": false}, "ground_state": {"method": "r²SCAN+U+rVV10", "program": "our DFT code", "energy_above_hull_meV_per_atom": 0, "magnetic_order": "ferromagnetic", "kind_of_order_is_decided_in_this_method": false}, "notes_on_the_results": {"notes": ["The remaining notes are on the crystal's structure and ground state.", "The lowest calculated mixture of competing phases rests on the fitted energy of Cr, with which that metal's compounds are usually off by 0.1 eV for each of its atoms, and seldom by over 0.3. Alloys and other metal-rich compounds of Cr are left out in r²SCAN+U+rVV10, and one of them might lower the mixture.", "The magnetic order is undecided, since the lowest states are too close to rank with confidence.", "The electrons with a U may settle in several states, and this is the lowest that a search found in this cell."]}, "run_times": {"this_property": ["Our DFT code, r²SCAN+U+rVV10 single point with density of states (15 atoms, 108 k-points, 1,092-point k-mesh for the density of states, spin-polarised): 68 s on 16 vCPUs (AMD EPYC)."]}}